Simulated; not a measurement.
{"material": "amorphous Ta₅₆W₂₅Ge₁₉ oxide", "nominal_atomic_percent": {"Ge": 5.38, "O": 71.67, "Ta": 15.86, "W": 7.08}, "how_its_cells_were_made": "The learned potential PET-MAD-S 1.6 cooled 6 melts of about 100 atoms (starting temperature 3900 to 4300 K) at 85 to 95 K/ps, with its pressure corrected to DFT's, to 45% of their starting temperature, and then to 300 K in a few ps. VASP, in r²SCAN+rVV10 without spin, then relaxed each glass's atoms and volume at 0 K. Springs kept the hot anions from pairing. So fast a quench leaves more disorder than a real glass has, and the composition may really crystallise or unmix.", "cell": "Number 3 of 6. One cell's values scatter about the glass's.", "atoms_in_the_cell": {"Ge": 5, "O": 71, "Ta": 16, "W": 7}, "structure": {"method": "A learned potential's quench, last relaxed in r²SCAN+rVV10 by our DFT code.", "cubic_cell_side_angstrom": 11.349, "positions_angstrom": {"Ge": [[7.49, 0.08, 5.69], [6.42, 1.63, 3.14], [8.24, 5.19, 8.06], [3.6, 1.3, 9.21], [8.66, 5.21, 4.99]], "O": [[3.07, 7.93, 10.26], [4.18, 5.81, 0.24], [3.46, 4.46, 6.48], [7.5, 2.91, 0.02], [8.91, 8.67, 6.08], [6.98, 1.46, 4.79], [2.71, 8.99, 4.6], [4.95, 6.39, 5.88], [2.99, 10.45, 6.83], [6.96, 5.07, 4.82], [1.52, 9.3, 8.54], [2.95, 8.92, 1.89], [0.69, 6.72, 7.38], [0.22, 9.97, 6.46], [11.02, 3.53, 0.43], [1.86, 6.7, 1.2], [8.23, 8.17, 10.95], [8.39, 10.32, 8.56], [3.42, 2.35, 7.85], [4.91, 3.57, 1.08], [0.78, 10.83, 1.19], [0.59, 6.93, 10.21], [9.07, 8.81, 2.73], [7.04, 0.64, 1.83], [0.54, 8.44, 2.91], [2.4, 4.08, 1.34], [4.31, 4.49, 9.2], [2.15, 0.33, 9.18], [6.38, 5.87, 2.32], [9.14, 6.77, 4.34], [8.96, 3.97, 9.07], [9.28, 1.97, 1.83], [6.89, 5.55, 11.02], [9.54, 1.75, 10.63], [0.17, 2.24, 2.98], [2.43, 2.97, 4.26], [10.89, 11.26, 8.49], [10.27, 8.49, 8.67], [1.29, 1.24, 6.7], [10.64, 8.5, 0.33], [2.02, 11.32, 3.97], [4.69, 1.65, 3.02], [4.44, 4.44, 3.66], [0.0, 5.18, 2.24], [5.55, 6.86, 8.82], [9.23, 5.23, 6.64], [3.96, 6.99, 3.03], [7.27, 0.29, 10.49], [5.01, 10.35, 4.73], [8.79, 4.49, 1.39], [10.78, 11.02, 3.24], [6.62, 4.73, 7.59], [9.56, 3.99, 4.15], [8.3, 6.67, 9.0], [2.4, 1.51, 1.86], [1.83, 6.44, 4.58], [6.46, 11.23, 7.1], [1.82, 4.67, 10.34], [6.63, 7.75, 4.17], [6.97, 3.23, 2.79], [4.99, 0.29, 9.16], [3.07, 6.58, 7.77], [1.03, 4.04, 6.34], [10.13, 5.64, 10.9], [9.13, 0.05, 6.3], [7.62, 10.18, 4.47], [3.8, 1.31, 5.54], [3.56, 2.21, 10.66], [9.35, 10.77, 0.84], [6.17, 9.18, 9.38], [5.51, 8.04, 0.36]], "Ta": [[6.69, 4.35, 1.29], [9.25, 3.66, 10.9], [3.57, 4.11, 10.89], [0.71, 5.38, 0.41], [4.91, 5.56, 7.66], [2.54, 2.73, 6.2], [1.86, 5.72, 6.31], [3.45, 3.1, 2.65], [1.75, 7.55, 8.87], [5.43, 5.99, 4.05], [6.64, 7.3, 10.37], [3.67, 7.56, 0.62], [10.27, 3.64, 2.45], [9.81, 9.87, 7.27], [9.88, 7.51, 10.22], [10.67, 9.61, 1.89]], "W": [[2.28, 7.9, 3.32], [8.24, 8.43, 4.31], [6.67, 10.8, 8.97], [1.0, 0.64, 2.61], [8.44, 0.93, 0.57], [1.14, 11.07, 7.74], [3.46, 10.92, 5.18]]}}, "density": {"method": "The volume that VASP's r²SCAN+rVV10 gave after the learned potential's quench.", "known_error": "It was 4% from the measured density (root mean square) in 45 oxide glasses and dense films.", "g_per_cm3": 6.45}, "thermal_conductivity": {"method": "Calculated by the harmonic theory of Allen and Feldman, in r²SCAN+rVV10 without spin, by our plane-wave PAW DFT code. That relaxed the cell's atoms again at its volume, to 0.003 eV/Å, and found its force constants by perturbation theory, at 500 eV and Γ. They were interpolated to 4×4×4 wavevectors, with the long-ranged forces of the Born charges. A mode's diffusivity sums its couplings to the others by the heat flux, and we gave that sum's delta function a Gaussian's standard deviation of 1.1 meV, which is four spacings of the lower half of the modes. The modes have Bose–Einstein statistics, and the structure is frozen at every temperature. Anharmonicity, the long free paths of sound waves, any electrons' heat and a film's interfaces are left out.", "known_error": "It usually reads low, and it failed its check on films. For about 55 bulk oxide glasses at room temperature, it gave a median 0.8 of the measured value, and 0.65 to 1.1 for eight in ten. About a quarter of those were measured as diffusivities, which we multiplied by our own heat capacities. For 19 oxide and nitride films the median was 0.8 too, but that range was 0.5 to 1.6, and it predicted the changes between one laboratory's films no better than assuming none. In–Zn and In–Ga–Zn oxides read 0.45 to 0.75, and no oxide of Hf or Zr could be checked. Other temperatures are nearly unchecked, and the cold values can be much lower still, as Si₃N₄'s was at 100 K.", "cautions": ["Some of these results are doubtful; see the notes after them."], "at_300_k_w_per_m_k": 0.619, "along_x_y_and_z_at_300_k_w_per_m_k": [0.606, 0.642, 0.608], "by_temperature_w_per_m_k": {"100 K": 0.33, "150 K": 0.436, "200 K": 0.513, "250 K": 0.573, "300 K": 0.619, "400 K": 0.682, "500 K": 0.72, "600 K": 0.745}, "notes_on_the_results": {"cautions": ["In this cell, some interpolated modes away from Γ are imaginary, and are left out."]}}, "dielectric_response": {"method": "Perturbation theory in r²SCAN+rVV10 by our DFT code, on a shifted 2×2×2 mesh, with the ions' part from the harmonic modes at Γ. One soft mode can dominate that part in a cell.", "known_error": "These weren't themselves checked against measurements. In 356 oxide cells both constants were a median 2% above those of a method in VASP, whose static constant erred by about 25% against measured oxides. That one was 1.6 to 1.8 times too high for five of nine films with much La or Zr, and only 0.4 to 0.6 of the four highest measured constants, those of Nb₂O₅, SrTa₂O₆, LaLuO₃ and a bismuth borate.", "electronic_dielectric_constant": 3.96, "static_dielectric_constant": 19.1, "mean_born_charges_e": {"Ge": 4.07, "O": -2.35, "Ta": 6.35, "W": 6.4}}, "run_times": ["r²SCAN+rVV10 relaxation, perturbation theory with a field and Allen–Feldman sums in our DFT code (99 atoms): 656 s on 16 vCPUs (AMD EPYC)."]}